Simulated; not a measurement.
{"formula": "Sc3Ru2Sn", "space_group": "P4/mmm", "property": "surface energy and work function", "of": {"face": "(1 0 1)", "termination": "Ru, with Sc at 0.11 Å beneath it as cut"}, "method": {"name": "r²SCAN on a slab", "program": "dft", "known_error": "In our r²SCAN tests, work functions were 0.2 eV too low on average and up to 0.7 (37 faces of 16 crystals), and five elements' mean surface energies within 21% of measurement; compounds' are untested."}, "notes": ["The surface stress is rough: in our test on one face of a metal, it went from 0.8 to 1.9 N/m with the mesh and the thickness.", "The slab is bare and stoichiometric. A learned potential (PET-OMat) chose its cut and starting positions, from which r²SCAN relaxed it. A reconstruction may have been missed, and no other thickness was tried.", "The values leave out spin–orbit coupling."], "values": {"surface_energy_J_per_m2": 1.8, "work_function_eV": 3.57, "tensile_surface_stress_averaged_over_directions_N_per_m": 1.5, "outer_atoms_move_out_from_slab_middle_A": {"Ru": -0.38}}, "structure": {"cell": {"a": 3.325, "c": 9.876}, "sites": [["Sc", "1a", 0, 0, 0], ["Sc", "2g", 0, 0, 0.304], ["Ru", "2h", 0.5, 0.5, 0.1624], ["Sn", "1d", 0.5, 0.5, 0.5]], "relaxed_in": "r²SCAN", "starting_structure": "a calculated one from the Open Quantum Materials Database", "slab": {"atoms": 30, "thickness_A": 15.8, "surface_cell": {"a": 3.33, "b": 10.42, "gamma": 90.0}}}, "ground_state": {"method": "r²SCAN", "program": "dft", "energy_above_hull_meV_per_atom": 2, "magnetic_order": "none"}, "notes_on_the_results": {"notes": ["The cut breaks 23.1 Sc–Ru (2.74 to 2.85 Å), 11.5 Sc–Sn (3.05 Å), 8.7 Sc–Sc (3.33 Å), 2.9 Ru–Ru (3.21 Å) and 2.9 Sn–Sn (3.33 Å) bonds per nm², for the two new faces together."]}, "run_times": {"this_property": ["The learned potential PET-OMat, first guess at the structure, which DFT may not use (6 atoms): 8 s on 4 vCPUs (AMD EPYC).", "The learned potential PET-OMat, screening and relaxations of candidate slabs, 3 runs (at most 112 atoms): from 40 s (1 face) to 5.0 min (14 faces) on 16 vCPUs (AMD EPYC), summing to 6.5 min.", "r²SCAN relaxation in a fixed cell, 3 runs (cell with vacuum): from 9 s (12 atoms, 121 k-points, 4 steps) to 3.5 min (60 atoms, 22 k-points, 6 steps) on 16 vCPUs, summing to 4.7 min.", "r²SCAN single point, 3 runs: from 15 s (6 atoms, 2,023 k-points) to 96 s (6 atoms, 2,142 k-points) on 4 vCPUs (Intel Xeon), summing to 2.7 min.", "r²SCAN single point, 3 runs: from 26 s (12 atoms, 1,020 k-points) to 2.5 min (60 atoms, 51 k-points, cell with vacuum) on 16 vCPUs (Intel Xeon), summing to 3.7 min.", "Together these used 4.2 vCPU-hours.", "These runs were for 3 cuts of its faces together."]}}